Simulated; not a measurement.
{"formula": "CdGa4Sb4Se", "space_group": "R3m", "property": "point defect", "of": {"defect": "Mg on Ga's site", "site": ["Ga", "3a", 0, 0, 0.3986]}, "method": {"name": "r²SCAN+rVV10 supercell at one k-point, searched from several starting structures in PBEsol, corrected for its size, and set against HSE06's band edges", "program": "VASP 6.6.1, with our DFT code for the band edges and the permittivity, and pydefect 0.10.1 for the correction", "known_error": "Twenty-four acceptors' levels were 0.26 eV from measured ones on average, and mostly too deep; formation energies were 0.5 eV off for Schottky and Frenkel pairs, nearly all in halides, and a like calculation of neutral oxygen vacancies was 0.8 eV off."}, "notes": ["Only the nearest neighbours are listed, so longer bonds may be left out.", "The remaining notes are on the crystal's structure and ground state.", "The ground state's two gaps alone don't show whether spin–orbit coupling has inverted the bands.", "With spin–orbit coupling a gap in r²SCAN+rVV10 is usually too narrow, unless the bands are inverted, so it needn't be nearer the real one than the gap without."], "caution": "The crystal's structure or ground state is in some doubt; see the notes after the results.", "values": {"host_band_gap_eV": 0.8, "stable_charges": [0, -1], "transition_levels": [{"charges": "0/-1", "above_valence_band_eV": 0.03, "below_conduction_band_eV": 0.77, "kind": "shallow acceptor"}], "formation_energy_with_fermi_level_at_valence_band_top_eV": {"0": 1.14, "-1": 1.17}, "formation_energy_with_fermi_level_in_mid_gap_eV": 0.77, "growth_for_these_energies": {"favours_the_defect": "most", "chemical_potentials_from_elements_at_0_K_eV": {"Mg": -1.66, "Ga": -0.41}, "in_equilibrium_with": ["the phases into which the crystal would decompose, in its place", "solid CdSe from the Materials Project", "solid GaSb from the Materials Project", "solid CdSb from the Materials Project", "solid MgSe from the Materials Project"]}}, "structure": {"cell": {"a": 4.312, "c": 53.007}, "sites": [["Cd", "3a", 0, 0, 0], ["Ga", "3a", 0, 0, 0.1981], ["Ga", "3a", 0, 0, 0.3986], ["Ga", "3a", 0, 0, 0.5979], ["Ga", "3a", 0, 0, 0.7982], ["Sb", "3a", 0, 0, 0.1481], ["Sb", "3a", 0, 0, 0.5479], ["Sb", "3a", 0, 0, 0.7481], ["Sb", "3a", 0, 0, 0.9478], ["Se", "3a", 0, 0, 0.3526]], "relaxed_in": "r²SCAN+rVV10", "starting_structure": "a calculated one, made by putting other elements into a structure from the Materials Project or the Crystallography Open Database and relaxing it with the learned potential PET-OMat"}, "ground_state": {"method": "r²SCAN+rVV10", "program": "our DFT code", "energy_above_hull_meV_per_atom": 7, "magnetic_order": "none"}, "notes_on_the_results": {"notes": ["Charges from +1 to −1 were calculated, in a supercell of 70 atoms whose images lie 11.4 Å apart. There, at one mean-value k-point, away from Γ, VASP relaxed ten defect structures with PBEsol, and then, with r²SCAN+rVV10, the best at each charge that the defect held. A relaxation stops, often at its first step in the second functional, once it is predicted to gain under 4 meV more in the first or 8 meV in the second, and that gain is counted. One that runs out of steps may have up to 50 meV left. The size correction (after Kumagai and Oba) uses a static permittivity of 13.3, from our DFT code's perturbation theory with r²SCAN. That functional gives this crystal a direct gap of only 0.47 eV, so the permittivity is a rough one, from a coarse k-mesh that avoids the points of high symmetry. Of three sites it is on the one that is lowest at a charge of −1, by 0.35 and 0.58 eV in PBEsol. Its other charges were started only there, and on another site its levels may differ. Of the four sites that Ga has, only three were calculated.", "Aligned by the mean electrostatic potential, HSE06's valence-band top lies 0.13 eV below r²SCAN+rVV10's, and its conduction-band bottom 0.22 eV above r²SCAN+rVV10's, whose gap is 0.44 eV with the supercell's settings. These values leave out spin–orbit coupling, which narrows the ground state's gap by 0.21 eV. Unless it is said below, a deep level stays put while those edges move, so its depth changes by that edge's shift.", "The level (0/−1) is shallow: no deeper state of its hole was found by a search that began in PBEsol, and a hydrogen-like model with a calculated band mass of 0.35 free-electron masses binds it by roughly 0.026 eV.", "At a charge of −1, it has 1 Se at 2.48 Å and 3 Sb at 2.73 Å, where Ga had 1 Se at 2.44 Å and 3 Sb at 2.63 Å.", "These energies put the crystal 7 meV per atom above its competing phases of other formulas, which is within the functional's error, so it is taken as level with them, which narrows the chemical potentials' range or fixes them.", "The remaining notes are on the crystal's structure and ground state.", "In r²SCAN+rVV10, a gap as narrow as this crystal's is often half the real one, or less."]}, "run_times": {"this_property": ["Our DFT code, r²SCAN single point, 2 runs (10 atoms): 5 s (49 k-points) and 10 s (169 k-points) on 4 vCPUs (AMD EPYC 9R45).", "Our DFT code, r²SCAN single point with band energies, 2 runs (10 atoms, 100 k-points): 11 s (bands at 20 k-points) and 19 s (bands at 55 k-points) on 4 vCPUs.", "Our DFT code, HSE06 single point with band energies (10 atoms, 64 k-points, bands at 3 k-points): 2.7 min on 16 vCPUs (AMD EPYC).", "Our DFT code, r²SCAN single point with band energies (10 atoms, 100 k-points, bands at 4 k-points): 11 s on 4 vCPUs (AMD EPYC).", "Our DFT code, r²SCAN DFPT permittivity and Born charges with their ground state (10 atoms, 25 k-points): 5.5 min on 4 vCPUs (AMD EPYC).", "Our DFT code, r²SCAN DFPT Γ-point phonons with their ground state (10 atoms, 25 k-points): 6.0 min on 16 vCPUs (AMD EPYC).", "pydefect, finite-size charge corrections, 9 runs: 3 to 4 s each on 4 vCPUs (AMD EPYC), summing to 28 s.", "Its runs, timed or not, include those on the perfect crystal, and any on an element, but not those behind its hull of competing phases."]}}